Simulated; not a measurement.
{"formula": "BaTiSe3", "space_group": "P6_3/mmc", "property": "phonon spectrum", "method": {"name": "harmonic phonons by finite displacements in r²SCAN+rVV10", "program": "Our DFT code for the forces and phonopy 4.13 for the interpolation, with our own scripts for the force constants and sums", "known_error": "In our tests of r²SCAN, 11 of 136 crystals with a measured structure had an imaginary mode, and in 7 crystals whose lowest mode was at 20i to 73i cm⁻¹, VASP's lay within 9 cm⁻¹ of it."}, "notes": ["The force constants are from frozen waves at 4 distinct wavevectors, on a superlattice that is at least 12 Å across.", "The electrons are smeared by 0.15 eV, which weakens any anomaly that comes from the Fermi surface.", "The zone's boundary is listed only where a wave doubles the cell.", "In a metal an imaginary mode can depend on the functional: in our test on a compound without moments, one of about 70i cm⁻¹ in r²SCAN was a real 75 in PBEsol.", "The k-points can move a metal's low modes far: in our tests a denser mesh raised one by half in one metal, and made a large imaginary one real in another.", "The dispersion's lines are in the reciprocal axes of the conventional cell, and run from Γ up to the wave that doubles the primitive cell. A point with * is interpolated, which is least sure for the lowest branches, and can make a real mode imaginary.", "A negative frequency is an imaginary one."], "caution": "Some of these results are doubtful; see the notes after them.", "values": {"has_imaginary_modes": true, "most_imaginary_frequency_cm-1": -103, "most_imaginary_at": "Γ", "highest_frequency_cm-1": 356, "optical_frequencies_at_gamma_cm-1": [-103, -96, -96, 22, 35, 50, 52, 55, 55, 67, 67, 106, 106, 122, 122, 125, 125, 156, 156, 168, 168, 182, 185, 220, 239, 239, 356], "frequencies_at_zone_boundary_cm-1": {"M": [-93, -88, -62, -17, 38, 43, 45, 48, 54, 56, 65, 74, 82, 89, 107, 112, 124, 124, 126, 128, 156, 160, 166, 170, 180, 188, 208, 253, 291, 332], "A": [24, 24, 24, 24, 36, 36, 48, 48, 60, 60, 60, 60, 110, 110, 110, 110, 126, 126, 132, 132, 132, 132, 199, 199, 199, 199, 202, 202, 271, 271], "L": [36, 36, 40, 40, 52, 52, 58, 58, 77, 77, 80, 80, 100, 100, 115, 115, 122, 122, 138, 138, 148, 148, 191, 191, 203, 203, 230, 230, 254, 254]}, "dispersion_cm-1": {"(ζ, 0, 0)": {"ζ = 0": [-103, -96, -96, 0, 0, 0, 22, 35, 50, 52, 55, 55, 67, 67, 106, 106, 122, 122, 125, 125, 156, 156, 168, 168, 182, 185, 220, 239, 239, 356], "ζ = 1/4*": [-98, -92, -81, -12, 25, 40, 47, 49, 51, 51, 56, 58, 74, 77, 105, 113, 121, 123, 125, 127, 156, 158, 167, 168, 181, 187, 209, 246, 271, 344], "ζ = 1/2": [-93, -88, -62, -17, 38, 43, 45, 48, 54, 56, 65, 74, 82, 89, 107, 112, 124, 124, 126, 128, 156, 160, 166, 170, 180, 188, 208, 253, 291, 332]}, "(ζ, ζ, 0)": {"ζ = 0": [-103, -96, -96, 0, 0, 0, 22, 35, 50, 52, 55, 55, 67, 67, 106, 106, 122, 122, 125, 125, 156, 156, 168, 168, 182, 185, 220, 239, 239, 356], "ζ = 1/3*": [-92, -74, -74, -21, 45, 45, 46, 55, 55, 70, 70, 75, 75, 86, 109, 109, 125, 125, 126, 126, 158, 158, 166, 177, 177, 180, 205, 279, 279, 328], "ζ = 1/2": [-93, -88, -62, -17, 38, 43, 45, 48, 54, 56, 65, 74, 82, 89, 107, 112, 124, 124, 126, 128, 156, 160, 166, 170, 180, 188, 208, 253, 291, 332]}, "(0, 0, ζ)": {"ζ = 0": [-103, -96, -96, 0, 0, 0, 22, 35, 50, 52, 55, 55, 67, 67, 106, 106, 122, 122, 125, 125, 156, 156, 168, 168, 182, 185, 220, 239, 239, 356], "ζ = 1/4*": [-62, -62, 15, 15, 29, 35, 36, 51, 53, 53, 65, 65, 76, 102, 102, 115, 115, 122, 130, 130, 144, 144, 159, 178, 178, 199, 220, 226, 226, 337], "ζ = 1/2": [24, 24, 24, 24, 36, 36, 48, 48, 60, 60, 60, 60, 110, 110, 110, 110, 126, 126, 132, 132, 132, 132, 199, 199, 199, 199, 202, 202, 271, 271]}}, "density_of_states": {"bin_width_cm-1": 20, "percent_of_modes": [1, 6, 17, 11, 4, 11, 10, 8, 4, 7, 5, 2, 3, 2, 1, 1, 1, 0], "percent_imaginary": 6.0}, "mean_frequency_cm-1": null, "zero_point_energy_meV_per_atom": null, "vibrational_entropy_J_per_K_mol_atoms": null, "isochoric_heat_capacity_J_per_K_mol_atoms": null}, "structure": {"cell": {"a": 7.028, "c": 6.008}, "sites": [["Ba", "2c", "1/3", "2/3", 0.25], ["Ti", "2a", 0, 0, 0], ["Se", "6h", 0.8306, 0.6612, 0.25]], "relaxed_in": "r²SCAN+rVV10", "starting_structure": "a calculated one from the Materials Project"}, "ground_state": {"method": "r²SCAN+rVV10", "program": "our DFT code", "energy_above_hull_meV_per_atom": 5, "magnetic_order": "none"}, "notes_on_the_results": {"notes": ["The imaginary modes weren't calculated again with more k-points, although too few can make one where the bands are steep.", "There are imaginary modes at 2 of the 4 wavevectors that were calculated. The lowest calculated mode is 103i cm⁻¹ at Γ. It has 88% of its kinetic energy on Ti and 11% on Se, and moves the atoms mostly along c. Ti moves furthest. So the crystal, as calculated, would distort at 0 K, unless zero-point motion prevents it. Heat can make such a structure stable, which harmonic phonons can't show.", "The sums over the modes don't count as values, since they need every mode to be real. With every imaginary mode, which is 6.0% of all, taken as a real one of the same size, the sums over the zone give a mean frequency of 120 cm⁻¹, a zero-point energy of 22.3 meV per atom, and at 298 K an entropy of 44.1 and a heat capacity of 24.0 J/(K·mol of atoms).", "It's calculated as a metal, without LO–TO splitting, so if the real crystal has a gap, the top of each band of modes may be too low."]}, "run_times": {"this_property": ["Our DFT code, r²SCAN+rVV10 single point (10 atoms, 384 k-points): 28 s on 4 vCPUs (AMD EPYC).", "Our DFT code, r²SCAN+rVV10 single point, 19 runs: from 21 s (10 atoms, 384 k-points) to 97 s (20 atoms, 192 k-points) on 16 vCPUs (AMD EPYC), summing to 16 min.", "phonopy, phonon spectrum and thermal properties from given force constants (10 atoms): 2 s on 4 vCPUs (AMD EPYC).", "phonopy, phonon density of states from given force constants (10 atoms): 1 s on 4 vCPUs (AMD EPYC).", "phonopy, phonon dispersion from given force constants (10 atoms): 2 s on 4 vCPUs (AMD EPYC).", "Together these used 4.3 vCPU-hours."]}}